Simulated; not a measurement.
{"material": "amorphous SiO₂/largely crystalline HfO₂ with an oxide layer of 75% Ge and 25% Pm", "family": "dipole layers between amorphous silica and largely crystalline hafnia", "design": {"dopant": "Ge", "codopant": "Pm", "share": 25}, "added_cations_1e14_per_cm2": {"Ge": 5.44, "Pm": 1.81}, "method": "Learned potentials made this structure. NEP89 quenched the two films, and PET-MAD relaxed them, and then, with every mass set to 25 u, melted the middle of the stack at 5000 K, held it at 3200 K for 4.5 ps, cooled it to 1400 K in 9 ps and then to 100 K, and relaxed it. r²SCAN in our DFT code at 500 eV (PAW, Γ point, dipole correction) then relaxed it for up to 12 steps, towards 0.12 eV/Å. Atoms tagged 0 stayed where the potentials put them, and those tagged 2 moved as one body. The undoped stacks' and crystalline oxides' values were calculated beforehand in our DFT code, with the same PAW files. A threshold shift is the vacuum step of a blank, which is the same stack with a layer of HfO₂, less this stack's. The learned potential is poor for open 4f shells, so it melted La in place of Pm, and only the DFT relaxation tells the two apart. There Pm is trivalent, with its 4f electrons held in the core, so their levels are left out of the gap.", "check_against_measurements": "This method missed its check: for six elements, differences between mean shifts were 0.32 V off, where 0.25 was allowed and predicting no change gives 0.44. That supports a large change's direction, and not its size. The other quantities are unchecked. No measured shift was compared for Ge. No measured shift was compared for Pm.", "limits": "There is no silicon channel, gate metal or fixed charge, and the layer was put at the interface by hand. The potentials have no explicit long-range electrostatics. PET-MAD's energies favour large dipoles more than r²SCAN's do, so it probably exaggerates differences between layers. The slab's free faces can set its gap. The melt's height is fixed by an assumed volume for each oxide, which the added thickness mostly repeats.", "note": "This is one small glass. Its step scatters from glass to glass by 0.6 to 1.2 V, depending on the layer, so only the mean of many is a prediction. A state's shares are as our DFT code divides it among the atoms, and another division would give other shares.", "caution": "Some of these results are doubtful; see the notes after them.", "zero_of_the_shifts": "The blank only adds HfO₂ to HfO₂, which should shift nothing, yet its vacuum step lies 0.26 ± 0.05 V from that of the stack with no layer, for an unknown cause. So the zero of these shifts is unsure by about that much, and those from the blank were mostly more negative than the measured ones. This layer's mean shift is negative from the blank and positive from the stack with no layer, so the calculation doesn't show which way it moves a threshold.", "threshold_shift_of_all_cells_V": {"mean": -0.128, "standard_error": 0.075, "cells": 126, "mean_from_the_stack_with_no_layer": 0.147}, "r2SCAN": {"vacuum_step_hafnia_less_silica_eV": -0.617, "slab_gap_eV": 3.911, "highest_filled_state_shares": {"Si": 0.0, "O": 0.96, "Hf": 0.04, "Ge": 0.0, "Pm": 0.0}, "lowest_empty_state_shares": {"Si": 0.07, "O": 0.63, "Hf": 0.16, "Ge": 0.11, "Pm": 0.04}, "threshold_shift_V": -0.788, "largest_force_left_eV_per_angstrom": 0.059, "dopants": {"Ge": {"effective_coordination_number": 4.06, "oxygen_bond_angstrom": 1.762, "share_of_its_oxygens_on_Si": 0.18, "share_of_its_oxygens_on_Hf": 0.64}, "Pm": {"effective_coordination_number": 5.47, "oxygen_bond_angstrom": 2.383, "share_of_its_oxygens_on_Si": 0.36, "share_of_its_oxygens_on_Hf": 0.64}}, "Si_O_Si_bridges": 44, "oxygens_on_one_Si": 8, "O_O_bonds": 0}, "structure_from_the_learned_potentials": {"cell_angstrom": [10.5, 10.5, 29.0], "elements": "Si O Si O O Si Si O Si O O O O Si O Si O O O O Si O Si O O Si Si Si O O O O Si O O Si O O O Si O O O Si O Si O O O O O O O Si Si O O O O O O O Si Si Si O Si O O Si O O O Hf O O O Hf Hf O Hf O O O O O O O O O O Hf O O O Hf O O O Hf O O O O O Hf O O O Hf O Hf O Hf Hf O Hf O O O O O Hf Hf O Hf Hf O O O Hf O Hf Hf O O Hf O O O Hf O Hf Hf O O O O Ge O Ge O O Ge O Ge Ge O Ge O O O Pm Pm O O O", "tags": "00001100011011111111101000011110101011010100110101001100111000000000110012211121221212212221111111212211222122122122121112221111221221122122211111111111111111111111111", "positions_angstrom": [[4.75, 7.036, 8.658], [2.42, 5.132, 5.912], [0.911, 1.338, 6.177], [9.968, 1.146, 5.408], [5.573, 0.797, 11.89], [7.258, 5.586, 9.317], [4.015, 5.354, 6.29], [6.361, 6.863, 8.868], [9.177, 10.267, 5.841], [10.118, 7.579, 9.693], [7.047, 2.946, 11.889], [8.077, 5.046, 8.01], [1.991, 3.608, 12.964], [4.213, 0.709, 11.002], [6.228, 4.534, 10.021], [0.621, 8.239, 12.641], [2.624, 4.225, 10.435], [10.22, 6.936, 12.182], [4.511, 0.807, 9.422], [1.933, 8.896, 9.57], [1.598, 4.831, 9.366], [4.184, 5.686, 7.898], [2.977, 8.436, 10.717], [8.884, 2.545, 8.122], [4.571, 6.675, 5.501], [6.017, 2.934, 6.264], [1.333, 4.062, 6.505], [7.009, 1.408, 11.409], [2.133, 7.894, 12.009], [6.46, 5.538, 12.427], [3.663, 9.737, 11.411], [9.097, 10.41, 7.481], [4.579, 1.224, 15.925], [2.568, 8.235, 5.521], [3.094, 1.768, 11.449], [8.727, 3.839, 7.149], [10.479, 9.591, 11.975], [7.022, 1.251, 9.782], [7.56, 3.459, 6.06], [9.839, 6.322, 10.701], [10.188, 4.301, 6.512], [0.412, 6.138, 15.312], [1.618, 2.688, 5.671], [0.97, 7.788, 8.873], [1.817, 6.386, 8.926], [9.832, 0.528, 11.54], [4.386, 8.223, 7.597], [0.1, 1.74, 12.259], [6.209, 0.022, 7.516], [9.853, 0.727, 9.922], [0.701, 8.116, 7.339], [10.209, 9.089, 5.32], [0.168, 4.991, 10.191], [3.027, 3.376, 11.75], [6.171, 10.5, 5.886], [0.667, 1.459, 7.776], [8.288, 5.998, 10.501], [4.55, 3.819, 12.048], [4.094, 7.434, 10.109], [5.818, 1.536, 5.425], [7.659, 10.104, 5.311], [1.819, 3.884, 8.027], [4.148, 8.184, 5.975], [5.887, 1.155, 8.626], [1.2, 8.951, 6.034], [4.926, 4.071, 5.872], [9.696, 1.158, 8.367], [5.078, 9.391, 5.385], [3.064, 0.561, 15.942], [6.058, 4.222, 11.618], [1.77, 10.483, 6.046], [5.759, 2.565, 7.835], [4.106, 3.94, 19.35], [4.35, 2.39, 23.265], [0.35, 9.394, 21.677], [6.618, 3.988, 20.015], [4.156, 0.649, 19.727], [5.341, 9.311, 19.672], [7.016, 7.64, 22.162], [1.405, 7.62, 20.112], [4.353, 5.889, 23.264], [3.207, 0.641, 23.687], [1.302, 9.437, 17.785], [5.649, 7.639, 23.635], [3.039, 7.859, 15.916], [0.352, 5.892, 21.676], [5.6, 9.393, 21.678], [9.386, 8.32, 16.437], [0.397, 4.14, 23.631], [8.126, 2.39, 21.873], [8.128, 5.89, 21.871], [2.574, 4.447, 18.082], [4.515, 7.565, 20.028], [7.052, 8.272, 19.836], [5.982, 4.2, 17.075], [5.17, 5.718, 19.64], [1.838, 2.43, 18.144], [1.499, 0.567, 19.915], [8.456, 4.14, 23.684], [0.147, 5.928, 19.549], [5.598, 2.391, 21.678], [3.208, 7.641, 23.686], [4.955, 2.523, 15.01], [4.08, 9.248, 17.999], [0.347, 2.389, 21.674], [9.602, 2.389, 23.261], [3.206, 4.141, 23.689], [3.981, 6.138, 17.939], [5.648, 4.139, 23.634], [9.604, 9.389, 23.265], [7.256, 2.209, 18.256], [9.601, 5.889, 23.262], [0.4, 0.641, 23.634], [7.744, 4.291, 18.078], [1.765, 4.14, 22.161], [2.878, 9.391, 21.874], [2.809, 0.491, 18.133], [5.6, 5.89, 21.677], [4.999, 5.511, 14.776], [9.521, 4.094, 19.224], [1.432, 4.221, 19.985], [8.458, 0.642, 23.689], [4.352, 9.391, 23.263], [7.015, 0.64, 22.163], [7.773, 6.679, 14.519], [0.344, 9.271, 19.561], [9.165, 5.37, 15.176], [9.46, 0.483, 19.79], [2.875, 2.391, 21.876], [2.879, 5.889, 21.875], [5.46, 2.278, 19.425], [5.648, 0.642, 23.636], [1.765, 0.64, 22.159], [0.783, 7.818, 16.201], [6.032, 7.817, 16.805], [8.127, 9.391, 21.881], [1.767, 7.64, 22.16], [6.734, 0.59, 20.008], [8.458, 7.638, 23.688], [0.399, 7.642, 23.633], [7.014, 4.14, 22.16], [8.671, 5.898, 17.156], [7.859, 7.691, 18.018], [0.278, 2.361, 19.444], [6.892, 6.054, 18.776], [9.678, 4.204, 13.571], [0.942, 8.551, 14.206], [0.511, 2.304, 15.081], [8.1, 0.709, 18.682], [9.562, 7.673, 19.187], [9.507, 2.027, 15.98], [4.651, 1.606, 17.521], [7.58, 9.856, 17.699], [4.296, 7.687, 17.15], [3.163, 4.088, 16.272], [4.827, 4.102, 15.796], [6.155, 6.456, 13.881], [5.419, 10.496, 15.262], [0.405, 2.998, 13.463], [8.244, 0.537, 11.988], [9.739, 1.584, 17.684], [8.713, 3.604, 16.185], [7.518, 9.404, 15.178], [3.618, 9.291, 14.199], [5.538, 8.074, 13.725], [8.591, 0.828, 15.177], [1.202, 5.985, 17.88]]}, "structure_after_r2SCAN": {"cell_angstrom": [10.5, 10.5, 29.0], "elements": "Si O Si O O Si Si O Si O O O O Si O Si O O O O Si O Si O O Si Si Si O O O O Si O O Si O O O Si O O O Si O Si O O O O O O O Si Si O O O O O O O Si Si Si O Si O O Si O O O Hf O O O Hf Hf O Hf O O O O O O O O O O Hf O O O Hf O O O Hf O O O O O Hf O O O Hf O Hf O Hf Hf O Hf O O O O O Hf Hf O Hf Hf O O O Hf O Hf Hf O O Hf O O O Hf O Hf Hf O O O O Ge O Ge O O Ge O Ge Ge O Ge O O O Pm Pm O O O", "tags": "00001100011011111111101000011110101011010100110101001100111000000000110012211121221212212221111111212211222122122122121112221111221221122122211111111111111111111111111", "positions_angstrom": [[4.75, 7.036, 8.658], [2.42, 5.132, 5.912], [0.911, 1.338, 6.177], [9.968, 1.146, 5.408], [5.595, 0.762, 11.848], [7.245, 5.57, 9.303], [4.015, 5.354, 6.29], [6.361, 6.863, 8.868], [9.177, 10.267, 5.841], [10.115, 7.548, 9.672], [7.08, 2.908, 11.846], [8.077, 5.046, 8.01], [2.019, 3.536, 12.921], [4.225, 0.67, 10.991], [6.23, 4.475, 9.946], [0.622, 8.155, 12.578], [2.632, 4.228, 10.422], [10.215, 6.858, 12.148], [4.522, 0.748, 9.406], [1.94, 8.907, 9.546], [1.604, 4.829, 9.359], [4.184, 5.686, 7.898], [2.977, 8.428, 10.69], [8.884, 2.545, 8.122], [4.571, 6.675, 5.501], [6.017, 2.934, 6.264], [1.333, 4.062, 6.505], [7.035, 1.366, 11.383], [2.135, 7.82, 11.942], [6.459, 5.495, 12.301], [3.657, 9.705, 11.43], [9.097, 10.41, 7.481], [4.57, 0.959, 15.649], [2.568, 8.235, 5.521], [3.093, 1.732, 11.366], [8.727, 3.839, 7.149], [10.471, 9.492, 11.913], [7.039, 1.244, 9.753], [7.56, 3.459, 6.06], [9.827, 6.277, 10.665], [10.188, 4.301, 6.512], [0.429, 5.882, 15.044], [1.618, 2.688, 5.671], [0.97, 7.788, 8.873], [1.826, 6.39, 8.933], [9.848, 0.439, 11.487], [4.386, 8.223, 7.597], [0.204, 1.631, 12.114], [6.209, 0.022, 7.516], [9.854, 0.645, 9.877], [0.701, 8.116, 7.339], [10.209, 9.089, 5.32], [0.153, 4.958, 10.134], [3.044, 3.329, 11.701], [6.171, 10.5, 5.886], [0.667, 1.459, 7.776], [8.277, 5.973, 10.478], [4.576, 3.738, 11.972], [4.103, 7.431, 10.101], [5.818, 1.536, 5.425], [7.659, 10.104, 5.311], [1.819, 3.884, 8.027], [4.148, 8.184, 5.975], [5.887, 1.155, 8.626], [1.2, 8.951, 6.034], [4.926, 4.071, 5.872], [9.696, 1.158, 8.367], [5.078, 9.391, 5.385], [3.062, 0.27, 15.634], [6.072, 4.153, 11.541], [1.77, 10.483, 6.046], [5.759, 2.565, 7.835], [4.12, 3.581, 19.077], [4.372, 2.021, 22.962], [0.372, 9.024, 21.373], [6.641, 3.623, 19.718], [4.186, 0.296, 19.442], [5.385, 8.965, 19.362], [7.038, 7.271, 21.859], [1.427, 7.248, 19.806], [4.375, 5.52, 22.96], [3.229, 0.272, 23.383], [1.322, 9.093, 17.51], [5.671, 7.269, 23.331], [3.055, 7.523, 15.665], [0.374, 5.523, 21.373], [5.623, 9.023, 21.375], [9.363, 7.987, 16.209], [0.42, 3.771, 23.328], [8.148, 2.021, 21.57], [8.151, 5.521, 21.568], [2.578, 4.083, 17.818], [4.553, 7.216, 19.672], [7.08, 7.888, 19.575], [5.99, 3.881, 16.81], [5.195, 5.357, 19.339], [1.832, 2.066, 17.864], [1.531, 0.196, 19.626], [8.479, 3.771, 23.381], [0.131, 5.56, 19.243], [5.62, 2.022, 21.374], [3.231, 7.272, 23.382], [4.959, 2.251, 14.733], [4.091, 8.928, 17.701], [0.369, 2.02, 21.37], [9.624, 2.02, 22.958], [3.228, 3.772, 23.386], [3.991, 5.763, 17.646], [5.67, 3.77, 23.331], [9.627, 9.02, 22.961], [7.244, 1.842, 17.952], [9.624, 5.52, 22.958], [0.422, 0.272, 23.33], [7.765, 3.912, 17.819], [1.787, 3.771, 21.857], [2.901, 9.022, 21.571], [2.818, 0.152, 17.867], [5.623, 5.52, 21.374], [4.955, 5.265, 14.591], [9.522, 3.687, 18.975], [1.437, 3.867, 19.684], [8.481, 0.273, 23.386], [4.374, 9.021, 22.96], [7.037, 0.271, 21.86], [7.747, 6.472, 14.463], [0.371, 8.903, 19.295], [9.174, 5.137, 15.005], [9.479, 0.121, 19.508], [2.898, 2.022, 21.572], [2.902, 5.52, 21.571], [5.465, 1.929, 19.144], [5.671, 0.273, 23.332], [1.787, 0.27, 21.856], [0.784, 7.532, 16.007], [6.037, 7.482, 16.585], [8.149, 9.022, 21.577], [1.789, 7.271, 21.857], [6.77, 0.233, 19.719], [8.48, 7.268, 23.385], [0.422, 7.272, 23.329], [7.037, 3.771, 21.857], [8.837, 5.53, 17.032], [7.896, 7.318, 17.78], [0.279, 1.991, 19.161], [6.92, 5.681, 18.483], [9.673, 4.017, 13.378], [0.983, 8.434, 14.125], [0.487, 2.05, 14.905], [8.122, 0.365, 18.393], [9.579, 7.338, 18.952], [9.446, 1.702, 15.708], [4.626, 1.312, 17.244], [7.535, 9.494, 17.454], [4.295, 7.337, 16.911], [3.139, 3.731, 15.995], [4.809, 3.814, 15.555], [6.128, 6.285, 13.815], [5.418, 10.222, 15.035], [0.446, 2.862, 13.348], [8.272, 0.494, 11.936], [9.709, 1.227, 17.404], [8.683, 3.297, 15.913], [7.419, 9.099, 15.093], [3.596, 9.028, 14.096], [5.546, 7.904, 13.654], [8.551, 0.486, 14.913], [1.217, 5.63, 17.605]]}, "notes_on_the_results": {"known_limit": "Where our DFT code holds a lanthanide's 4f shell in the core, it uses pslibrary's PAW files with an added f projector. That projector was set by agreement with VASP, so a repeat in VASP isn't wholly independent. "}, "run_times": ["melt and quench of 2 cells with the learned potential PET-MAD, 64 runs (167 atoms): 2,065 to 4,726 s each on 4 vCPUs (AMD EPYC, Intel Xeon).", "r²SCAN relaxation in our DFT code, 127 runs (167 atoms): 105 to 1,175 s each on 16 vCPUs (AMD EPYC, Intel Xeon).", "HSE06 single point in our DFT code, 4 runs (167 atoms): 451 to 855 s each on 16 vCPUs (AMD EPYC)."]}